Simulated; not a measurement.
{"series": "On chlorinated monoclinic HfO₂(-111), with 9.2 Cl per nm², one Hf atom takes one CF₃COO after another", "what_changes": "their number", "about": "These values are gathered from the members' own records, and the series may have further members that aren't given here. A pair of members is compared in the methods that have both. The methods disagree on it if two put it in opposite orders, each by more than any stated margin, and it's otherwise too close to tell if one is within that margin. Signs are counted likewise. A percentage is null where the mean size is within the margin. Agreement between methods doesn't show that they're right.", "quantities": [{"quantity": "the energy to take up the last ligand from its acid, in eV", "methods_and_checks": ["A model of a step in thermal atomic layer etching. Materials and reagents are varied systematically, so this pair needn't be a known or workable etch. Each value is the energy of its equation's right side less the left, so a large positive one is a very unfavourable step. What isn't in square brackets is a gas. Each gas is the one written molecule, though some would condense or form dimers, as those of Al and Ga do strongly. Plane-wave PAW DFT, with no zero-point terms. Learned potentials proposed the structures, r²SCAN+rVV10 converged them, and any other method is a single point on those. RPBE has no dispersion term, so can put a state that dispersion binds, as it does a large adsorbed molecule, far too high. This sort missed our check against the temperatures at which chlorosilanes and TiCl₄ begin to etch fluoride powders, which tests only an order. Over 17 cases, the energy of an atom's whole removal from one flat face in r²SCAN+rVV10 put 28 of 38 like pairs (74%) in the measured order, where the mark was 75% and chance gives 50%. Those cases rest on seven slabs, and no other ligand or sort of surface was tested. With two or more ligands on the atom, one search alone can miss a far lower form. "], "members": [{"member": "1", "note": "[surface] + CF₃COOH → [Hf with 1 CF₃COO] + HCl. It starts from a rebuilt surface, 0.76 eV below the prepared one in r²SCAN+rVV10, in which the Hf atom has already come out onto the surface, 3.2 Å from its site, and has 5 Cl and 1 O as neighbours. Some O and Cl have also changed sites. With 1 CF₃COO, 1 of the surface's own O has changed site. That state's energy includes this, on which the methods can differ much. With 1 CF₃COO, the Hf atom has moved 3.6 Å from its place in the rebuilt surface. Its own record lists a doubt.", "HSE06-D3(BJ)": -0.26, "rev-vdW-DF2": -0.3, "RPBE": 0.7, "ωB97M-V": -0.57}, {"member": "2", "note": "[Hf with 1 CF₃COO] + CF₃COOH → [Hf with 2 CF₃COO] + HCl. It starts from a rebuilt surface, 0.76 eV below the prepared one in r²SCAN+rVV10, in which the Hf atom has already come out onto the surface, 3.2 Å from its site, and has 5 Cl and 1 O as neighbours. Some O and Cl have also changed sites. With 1 CF₃COO, 1 of the surface's own O has changed site. That state's energy includes this, on which the methods can differ much. With 1 CF₃COO, the Hf atom has moved 3.6 Å from its place in the rebuilt surface. With 2 CF₃COO, 1 of the surface's own O has changed site. That state's energy includes this, on which the methods can differ much. With 2 CF₃COO, the Hf atom has moved 4.0 Å from its place in the rebuilt surface. Its own record lists a doubt.", "r²SCAN+rVV10": -0.51, "HSE06-D3(BJ)": -0.24, "rev-vdW-DF2": -0.38, "ωB97M-V": -0.55}, {"member": "3", "note": "[Hf with 2 CF₃COO] + CF₃COOH → [Hf with 3 CF₃COO] + HCl. It starts from a rebuilt surface, 0.76 eV below the prepared one in r²SCAN+rVV10, in which the Hf atom has already come out onto the surface, 3.2 Å from its site, and has 5 Cl and 1 O as neighbours. Some O and Cl have also changed sites. With 2 CF₃COO, 1 of the surface's own O has changed site. That state's energy includes this, on which the methods can differ much. With 2 CF₃COO, the Hf atom has moved 4.0 Å from its place in the rebuilt surface. With 3 CF₃COO, 1 of the surface's own O has changed site. That state's energy includes this, on which the methods can differ much. With 3 CF₃COO, the Hf atom has moved 4.2 Å from its place in the rebuilt surface. Its own record lists a doubt.", "r²SCAN+rVV10": -0.24, "HSE06-D3(BJ)": -0.22, "rev-vdW-DF2": -0.22, "RPBE": -0.08}, {"member": "4", "note": "[Hf with 3 CF₃COO] + CF₃COOH → [Hf with 4 CF₃COO] + HCl. It starts from a rebuilt surface, 0.76 eV below the prepared one in r²SCAN+rVV10, in which the Hf atom has already come out onto the surface, 3.2 Å from its site, and has 5 Cl and 1 O as neighbours. Some O and Cl have also changed sites. With 3 CF₃COO, 1 of the surface's own O has changed site. That state's energy includes this, on which the methods can differ much. With 3 CF₃COO, the Hf atom has moved 4.2 Å from its place in the rebuilt surface. With 4 CF₃COO, 1 of the surface's own O has changed site. That state's energy includes this, on which the methods can differ much. With 4 CF₃COO, the Hf atom has moved 4.2 Å from its place in the rebuilt surface. Its own record lists a doubt.", "r²SCAN+rVV10": -0.3, "HSE06-D3(BJ)": 0.14, "rev-vdW-DF2": -0.04, "RPBE": 1.0, "ωB97M-V": -0.37}]}, {"quantity": "the energy for the atom to leave with its ligands, in eV", "methods_and_checks": ["A model of a step in thermal atomic layer etching. Materials and reagents are varied systematically, so this pair needn't be a known or workable etch. Each value is the energy of its equation's right side less the left, so a large positive one is a very unfavourable step. What isn't in square brackets is a gas. Each gas is the one written molecule, though some would condense or form dimers, as those of Al and Ga do strongly. Plane-wave PAW DFT, with no zero-point terms. Learned potentials proposed the structures, r²SCAN+rVV10 converged them, and any other method is a single point on those. RPBE has no dispersion term, so can put a state that dispersion binds, as it does a large adsorbed molecule, far too high. This sort missed our check against the temperatures at which chlorosilanes and TiCl₄ begin to etch fluoride powders, which tests only an order. Over 17 cases, the energy of an atom's whole removal from one flat face in r²SCAN+rVV10 put 28 of 38 like pairs (74%) in the measured order, where the mark was 75% and chance gives 50%. Those cases rest on seven slabs, and no other ligand or sort of surface was tested. With two or more ligands on the atom, one search alone can miss a far lower form. "], "members": [{"member": "1", "note": "[Hf with 1 CF₃COO] → [vacancy] + HfCl₃(CF₃COO). It starts from a rebuilt surface, 0.76 eV below the prepared one in r²SCAN+rVV10, in which the Hf atom has already come out onto the surface, 3.2 Å from its site, and has 5 Cl and 1 O as neighbours. Some O and Cl have also changed sites. With 1 CF₃COO, 1 of the surface's own O has changed site. That state's energy includes this, on which the methods can differ much. With 1 CF₃COO, the Hf atom has moved 3.6 Å from its place in the rebuilt surface. Around the vacancy, 1 of the surface's own O has changed site. That state's energy includes this, on which the methods can differ much. Its own record lists a doubt.", "r²SCAN+rVV10": 2.96, "HSE06-D3(BJ)": 3.02, "rev-vdW-DF2": 2.35, "ωB97M-V": 3.22}, {"member": "2", "note": "[Hf with 2 CF₃COO] → [vacancy] + HfCl₂(CF₃COO)₂. It starts from a rebuilt surface, 0.76 eV below the prepared one in r²SCAN+rVV10, in which the Hf atom has already come out onto the surface, 3.2 Å from its site, and has 5 Cl and 1 O as neighbours. Some O and Cl have also changed sites. With 2 CF₃COO, 1 of the surface's own O has changed site. That state's energy includes this, on which the methods can differ much. With 2 CF₃COO, the Hf atom has moved 4.0 Å from its place in the rebuilt surface. Around the vacancy, 1 of the surface's own O has changed site. That state's energy includes this, on which the methods can differ much. Its own record lists a doubt.", "r²SCAN+rVV10": 3.38, "HSE06-D3(BJ)": 3.27, "rev-vdW-DF2": 2.7, "RPBE": -0.4, "ωB97M-V": 3.65}, {"member": "3", "note": "[Hf with 3 CF₃COO] → [vacancy] + HfCl(CF₃COO)₃. It starts from a rebuilt surface, 0.76 eV below the prepared one in r²SCAN+rVV10, in which the Hf atom has already come out onto the surface, 3.2 Å from its site, and has 5 Cl and 1 O as neighbours. Some O and Cl have also changed sites. With 3 CF₃COO, 1 of the surface's own O has changed site. That state's energy includes this, on which the methods can differ much. With 3 CF₃COO, the Hf atom has moved 4.2 Å from its place in the rebuilt surface. Around the vacancy, 1 of the surface's own O has changed site. That state's energy includes this, on which the methods can differ much. Its own record lists a doubt.", "r²SCAN+rVV10": 3.48, "HSE06-D3(BJ)": 3.46, "rev-vdW-DF2": 2.83, "ωB97M-V": 3.73}, {"member": "4", "note": "[Hf with 4 CF₃COO] → [vacancy] + Hf(CF₃COO)₄. It starts from a rebuilt surface, 0.76 eV below the prepared one in r²SCAN+rVV10, in which the Hf atom has already come out onto the surface, 3.2 Å from its site, and has 5 Cl and 1 O as neighbours. Some O and Cl have also changed sites. With 4 CF₃COO, 1 of the surface's own O has changed site. That state's energy includes this, on which the methods can differ much. With 4 CF₃COO, the Hf atom has moved 4.2 Å from its place in the rebuilt surface. Around the vacancy, 1 of the surface's own O has changed site. That state's energy includes this, on which the methods can differ much. Its own record lists a doubt.", "r²SCAN+rVV10": 3.72, "HSE06-D3(BJ)": 3.36, "rev-vdW-DF2": 2.87, "RPBE": -1.0, "ωB97M-V": 4.01}]}, {"quantity": "the energy of the whole removal from this site, in eV", "methods_and_checks": ["A model of a step in thermal atomic layer etching. Materials and reagents are varied systematically, so this pair needn't be a known or workable etch. Each value is the energy of its equation's right side less the left, so a large positive one is a very unfavourable step. What isn't in square brackets is a gas. Each gas is the one written molecule, though some would condense or form dimers, as those of Al and Ga do strongly. Plane-wave PAW DFT, with no zero-point terms. Learned potentials proposed the structures, r²SCAN+rVV10 converged them, and any other method is a single point on those. RPBE has no dispersion term, so can put a state that dispersion binds, as it does a large adsorbed molecule, far too high. This sort missed our check against the temperatures at which chlorosilanes and TiCl₄ begin to etch fluoride powders, which tests only an order. Over 17 cases, the energy of an atom's whole removal from one flat face in r²SCAN+rVV10 put 28 of 38 like pairs (74%) in the measured order, where the mark was 75% and chance gives 50%. Those cases rest on seven slabs, and no other ligand or sort of surface was tested. With two or more ligands on the atom, one search alone can miss a far lower form. "], "members": [{"member": "1", "note": "[surface] + CF₃COOH → [vacancy] + HfCl₃(CF₃COO) + HCl. It starts from a rebuilt surface, 0.76 eV below the prepared one in r²SCAN+rVV10, in which the Hf atom has already come out onto the surface, 3.2 Å from its site, and has 5 Cl and 1 O as neighbours. Some O and Cl have also changed sites. Around the vacancy, 1 of the surface's own O has changed site. That state's energy includes this, on which the methods can differ much. Its own record lists a doubt.", "r²SCAN+rVV10": 2.43, "HSE06-D3(BJ)": 2.76, "rev-vdW-DF2": 2.04, "ωB97M-V": 2.65}, {"member": "2", "note": "[surface] + 2 CF₃COOH → [vacancy] + HfCl₂(CF₃COO)₂ + 2 HCl. It starts from a rebuilt surface, 0.76 eV below the prepared one in r²SCAN+rVV10, in which the Hf atom has already come out onto the surface, 3.2 Å from its site, and has 5 Cl and 1 O as neighbours. Some O and Cl have also changed sites. Around the vacancy, 1 of the surface's own O has changed site. That state's energy includes this, on which the methods can differ much. Its own record lists a doubt.", "r²SCAN+rVV10": 2.34, "HSE06-D3(BJ)": 2.78, "rev-vdW-DF2": 2.01, "ωB97M-V": 2.53}, {"member": "3", "note": "[surface] + 3 CF₃COOH → [vacancy] + HfCl(CF₃COO)₃ + 3 HCl. It starts from a rebuilt surface, 0.76 eV below the prepared one in r²SCAN+rVV10, in which the Hf atom has already come out onto the surface, 3.2 Å from its site, and has 5 Cl and 1 O as neighbours. Some O and Cl have also changed sites. Around the vacancy, 1 of the surface's own O has changed site. That state's energy includes this, on which the methods can differ much. Its own record lists a doubt.", "r²SCAN+rVV10": 2.2, "HSE06-D3(BJ)": 2.74, "rev-vdW-DF2": 1.93, "ωB97M-V": 2.37}, {"member": "4", "note": "[surface] + 4 CF₃COOH → [vacancy] + Hf(CF₃COO)₄ + 4 HCl. It starts from a rebuilt surface, 0.76 eV below the prepared one in r²SCAN+rVV10, in which the Hf atom has already come out onto the surface, 3.2 Å from its site, and has 5 Cl and 1 O as neighbours. Some O and Cl have also changed sites. Around the vacancy, 1 of the surface's own O has changed site. That state's energy includes this, on which the methods can differ much. Its own record lists a doubt.", "r²SCAN+rVV10": 2.13, "HSE06-D3(BJ)": 2.78, "rev-vdW-DF2": 1.93, "ωB97M-V": 2.29}]}]}